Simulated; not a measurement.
{"material": "amorphous Si₆₅Zr₁₉Mg₁₆ oxynitride with 53% N", "family": "silicate glasses and oxynitrides", "design": {"base": "Si", "second": "Mg", "second_percent": 16, "third": "Zr", "third_percent": 19, "fourth": null, "fourth_percent": 0, "nitrogen": 53}, "nominal_atomic_percent": {"Mg": 6.52, "N": 31.41, "O": 27.85, "Si": 26.48, "Zr": 7.74}, "method": "One cell of this glass, which learned potentials quenched from the melt and DFT then relaxed. One cell's values scatter about the glass's. Springs kept the hot anions from pairing. So fast a quench leaves more disorder than a real glass has, and the composition may really crystallise or unmix. VASP then calculated the cells in r²SCAN+rVV10 at one k-point, without spin. A cell counts as relaxed if no force is over 0.15 eV/Å. A learned potential proposes how the ions follow a strain or a field, and directions in which it slides are pinned. That can leave one cell's modulus a fifth too high. The moduli are Voigt's averages, an upper bound. Neighbours are counted within 1.32 times the cation's usual distance to its three nearest anions, and their means are over the cations. The mean bond length averages each kind of bond's median. The formation energy is from the elements' crystals and molecules, whose runs had their own cutoff and k-meshes, with no correction. The electrons' responses are plain r²SCAN's. The spectrum is of independent electrons on a finer mesh, with the empty bands raised by HSE06's shift. Tauc's line is fitted where α is 30,000 to 200,000 per cm, and no gap is given where it ends well below the cells' lowest transitions. The index is at 633 nm, from ε∞ in a finite field, with that spectrum's dispersion.", "check_against_measurements": {"summary": "Against measurements on dense films and bulk glasses of oxides and oxynitrides, this method's mean error, and its root-mean-square error in a change, were: density 1% low and 5% (45 cases); Young's modulus 18% low and 21% (29 cases); index 1% high and 3% (34 cases); dielectric constant κ 3% low and 37% (76 cases); Tauc gap 13% low and 23% (31 cases, and 1 with no value). Over amorphous materials of all sorts, they were 1% high and 2% for 50 bond lengths, and 1% high and 13% for 53 coordination numbers. No formation energy or thermal conductivity was compared.", "properties": {"density": {"bar": "met", "least_change_taken_as_resolved": "12%"}, "Young's modulus": {"bar": "missed, with an error in a change of 21% (23% among films), against a bar of 11% and 64% for predicting no change", "least_change_taken_as_resolved": "26%"}, "refractive index": {"bar": "missed, with an error in a change of 4.1% among films, against a bar of 3.5% and 19% for predicting no change", "least_change_taken_as_resolved": "7%"}, "dielectric constant κ": {"bar": "missed, with an error in a change of 37% (45% among films), against a bar of 15% and 90% for predicting no change", "least_change_taken_as_resolved": "45%"}, "Tauc gap": {"bar": "missed, with an error in a change of 23%, against a bar of 9% and 39% for predicting no change", "least_change_taken_as_resolved": "26%"}, "mean bond length": {"bar": "missed, with an error in a change of 2.7% among films, against a bar of 2% and 22% for predicting no change", "least_change_taken_as_resolved": "4%"}, "mean coordination number": {"bar": "missed, with an error in a change of 13% (15% among films), against a bar of 10% and 69% for predicting no change", "least_change_taken_as_resolved": "17%"}}}, "atoms_in_the_cell": {"Mg": 6, "N": 32, "O": 28, "Si": 27, "Zr": 8}, "density_g_per_cm3": 3.528, "youngs_modulus_gpa": 148.852, "mean_coordination": 4.512, "mean_bond_length_angstrom": 1.887, "formation_energy_ev_per_atom": -2.045, "static_dielectric_constant": 11.587, "refractive_index": 2.003, "tauc_gap_ev": 4.044, "bulk_modulus_gpa": 108.406, "shear_modulus_gpa": 58.55, "electronic_dielectric_constant": 3.871, "hse06_gap_between_levels_at_gamma_ev": 4.054, "failures": [], "structure_from_the_learned_potential": {"cubic_cell_side_angstrom": 10.597, "positions_angstrom": {"Mg": [[6.495, 10.011, 10.235], [9.052, 8.222, 9.7], [1.703, 1.368, 5.782], [7.412, 1.191, 2.435], [7.093, 2.667, 8.605], [10.201, 9.051, 6.461]], "N": [[2.385, 8.215, 3.692], [2.686, 2.28, 1.788], [0.572, 10.06, 2.938], [3.177, 3.052, 4.502], [4.635, 8.935, 9.76], [5.525, 5.392, 7.437], [1.287, 2.091, 7.572], [0.679, 2.022, 3.961], [5.522, 1.744, 3.02], [2.738, 4.573, 7.612], [5.891, 3.697, 9.857], [3.433, 8.866, 1.383], [10.2, 1.61, 1.437], [6.904, 3.069, 6.474], [4.032, 2.212, 7.413], [4.781, 6.94, 2.741], [8.02, 5.817, 6.261], [10.566, 5.421, 7.62], [0.959, 4.811, 4.556], [2.893, 3.316, 9.825], [5.849, 7.2, 5.255], [2.479, 7.669, 7.181], [10.237, 0.918, 9.506], [2.99, 0.476, 3.932], [3.77, 9.937, 7.209], [5.138, 9.486, 3.759], [3.654, 5.552, 4.992], [6.145, 4.571, 4.361], [4.068, 6.047, 9.676], [2.221, 0.208, 10.262], [1.268, 9.951, 5.656], [8.965, 3.348, 5.034]], "O": [[6.166, 0.603, 7.834], [9.204, 7.818, 7.747], [9.119, 2.698, 7.669], [7.055, 9.428, 5.889], [7.91, 9.742, 8.753], [0.367, 8.853, 10.275], [9.28, 5.59, 10.112], [7.691, 6.202, 1.879], [6.547, 6.146, 10.088], [4.971, 4.156, 1.959], [6.662, 8.465, 0.966], [9.185, 8.372, 1.22], [1.383, 5.68, 9.914], [6.391, 7.806, 7.762], [0.189, 6.778, 2.397], [8.801, 0.757, 3.647], [7.813, 0.499, 0.63], [7.388, 3.303, 2.162], [10.502, 7.161, 5.729], [7.634, 8.376, 3.48], [4.831, 0.649, 0.298], [0.966, 9.707, 7.992], [5.205, 0.976, 5.495], [8.548, 0.61, 6.547], [10.155, 4.224, 2.634], [0.174, 3.47, 9.544], [2.256, 5.049, 2.486], [8.375, 2.777, 10.218]], "Si": [[7.412, 10.203, 7.293], [2.216, 9.329, 6.931], [4.738, 0.551, 3.992], [6.442, 8.664, 4.564], [0.83, 10.198, 9.513], [6.533, 6.587, 6.714], [9.078, 1.402, 0.192], [4.696, 0.719, 7.023], [9.508, 6.493, 6.859], [10.405, 3.516, 4.135], [7.561, 4.346, 5.467], [1.824, 9.733, 4.083], [0.691, 5.389, 2.88], [8.391, 2.225, 6.249], [7.853, 7.827, 1.946], [5.974, 3.41, 3.004], [3.902, 8.42, 2.993], [2.67, 2.9, 8.109], [2.421, 1.991, 3.399], [3.703, 10.017, 0.131], [10.238, 0.897, 2.989], [10.476, 2.26, 8.428], [5.089, 6.104, 4.192], [5.526, 5.211, 9.167], [2.666, 4.579, 4.034], [2.767, 5.026, 9.326], [10.569, 5.115, 9.267]], "Zr": [[1.678, 6.037, 6.351], [4.977, 7.31, 0.657], [4.491, 2.677, 0.638], [4.384, 7.945, 8.055], [1.385, 2.066, 0.329], [4.636, 3.816, 6.17], [7.692, 4.661, 0.55], [0.825, 8.493, 1.702]]}}, "structure_relaxed_by_dft": {"cubic_cell_side_angstrom": 10.599, "positions_angstrom": {"Mg": [[6.498, 10.017, 10.249], [9.061, 8.241, 9.705], [1.673, 1.365, 5.779], [7.406, 1.191, 2.435], [7.085, 2.661, 8.607], [10.213, 9.029, 6.468]], "N": [[2.38, 8.215, 3.705], [2.687, 2.283, 1.781], [0.567, 10.062, 2.936], [3.179, 3.056, 4.499], [4.642, 8.932, 9.778], [5.522, 5.41, 7.43], [1.283, 2.097, 7.576], [0.679, 2.019, 3.958], [5.514, 1.75, 3.02], [2.745, 4.58, 7.622], [5.889, 3.702, 9.855], [3.41, 8.874, 1.387], [10.204, 1.617, 1.434], [6.898, 3.077, 6.469], [4.04, 2.222, 7.42], [4.775, 6.953, 2.735], [8.018, 5.823, 6.257], [10.571, 5.412, 7.63], [0.961, 4.8, 4.552], [2.905, 3.318, 9.831], [5.855, 7.208, 5.246], [2.493, 7.674, 7.174], [10.241, 0.91, 9.508], [2.988, 0.474, 3.937], [3.776, 9.939, 7.221], [5.14, 9.492, 3.759], [3.658, 5.561, 4.989], [6.139, 4.572, 4.363], [4.079, 6.048, 9.678], [2.233, 0.223, 10.251], [1.261, 9.951, 5.658], [8.965, 3.348, 5.031]], "O": [[6.167, 0.597, 7.833], [9.211, 7.811, 7.758], [9.118, 2.7, 7.677], [7.068, 9.43, 5.887], [7.918, 9.749, 8.767], [0.368, 8.865, 10.283], [9.283, 5.579, 10.125], [7.693, 6.198, 1.89], [6.559, 6.152, 10.089], [4.97, 4.163, 1.956], [6.674, 8.462, 0.969], [9.2, 8.369, 1.224], [1.386, 5.675, 9.925], [6.397, 7.822, 7.763], [0.184, 6.781, 2.42], [8.799, 0.769, 3.65], [7.821, 0.488, 0.643], [7.391, 3.303, 2.165], [10.509, 7.146, 5.739], [7.648, 8.38, 3.485], [4.836, 0.646, 0.299], [0.973, 9.701, 7.997], [5.197, 0.984, 5.498], [8.543, 0.616, 6.554], [10.151, 4.223, 2.63], [0.175, 3.465, 9.56], [2.258, 5.063, 2.483], [8.368, 2.764, 10.209]], "Si": [[7.414, 10.2, 7.298], [2.22, 9.338, 6.928], [4.736, 0.553, 3.99], [6.445, 8.673, 4.559], [0.836, 10.207, 9.517], [6.535, 6.6, 6.71], [9.08, 1.397, 0.19], [4.695, 0.723, 7.028], [9.505, 6.478, 6.872], [10.407, 3.508, 4.132], [7.566, 4.353, 5.457], [1.817, 9.737, 4.082], [0.687, 5.388, 2.886], [8.386, 2.233, 6.254], [7.864, 7.824, 1.951], [5.973, 3.413, 3.006], [3.891, 8.427, 2.994], [2.669, 2.905, 8.112], [2.424, 1.987, 3.396], [3.698, 10.02, 0.134], [10.238, 0.893, 2.982], [10.476, 2.256, 8.435], [5.086, 6.118, 4.183], [5.536, 5.216, 9.162], [2.673, 4.585, 4.033], [2.776, 5.03, 9.333], [10.573, 5.109, 9.276]], "Zr": [[1.674, 6.049, 6.352], [4.992, 7.309, 0.652], [4.499, 2.678, 0.637], [4.39, 7.949, 8.058], [1.386, 2.075, 0.335], [4.647, 3.811, 6.168], [7.7, 4.656, 0.553], [0.826, 8.489, 1.704]]}}, "run_times": ["melt and quench on the learned potential PET-MAD-S 1.6 (with VASP's single points, to correct its pressure), 6 runs (95 to 103 atoms): 3,046 to 8,708 s each on 4 vCPUs (AMD EPYC, Intel Xeon).", "r²SCAN+rVV10 relaxation in VASP, 6 runs (95 to 103 atoms): 302 to 521 s each on 16 vCPUs (AMD EPYC, Intel Xeon).", "r²SCAN response to a field in VASP, 4 runs (101 to 103 atoms): 626 to 1,457 s each on 16 vCPUs (AMD EPYC, Intel Xeon).", "r²SCAN+rVV10 force constants in VASP, 4 runs (101 to 103 atoms): 419 to 707 s each on 16 vCPUs (AMD EPYC, Intel Xeon).", "r²SCAN+rVV10 elastic constants in VASP, 6 runs (95 to 103 atoms): 604 to 907 s each on 16 vCPUs (AMD EPYC, Intel Xeon).", "HSE06 levels in VASP, 4 runs (101 to 103 atoms): 98 to 171 s each on 16 vCPUs (AMD EPYC, Intel Xeon).", "r²SCAN optical spectrum in VASP, 4 runs (101 to 103 atoms): 503 to 692 s each on 16 vCPUs (AMD EPYC, Intel Xeon)."]}